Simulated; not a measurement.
{"material": "amorphous Zr₈₀Co₂₀", "nominal_atomic_percent": {"Co": 20.0, "Zr": 80.0}, "how_its_cells_were_made": "The learned potential PET-OMat-S 1.0 cooled 6 melts of about 100 atoms (starting temperature 1800 to 2100 K) at 14 to 44 K/ps, with its pressure corrected to DFT's, to 45% of their starting temperature, and then to 300 K in a few ps. VASP, in r²SCAN at one k-point, with collinear spin from a ferromagnetic start, then relaxed each glass's atoms and volume at 0 K. So fast a quench leaves more disorder than a real glass has, and the composition may really crystallise or unmix.", "cell": "Number 1 of 6. One cell's values scatter about the glass's.", "atoms_in_the_cell": {"Co": 20, "Zr": 80}, "structure": {"method": "A learned potential's quench, relaxed in r²SCAN by VASP.", "cubic_cell_side_angstrom": 12.692, "positions_angstrom": {"Co": [[6.64, 11.82, 7.09], [7.84, 12.41, 0.22], [3.91, 0.37, 10.58], [2.94, 3.49, 1.5], [11.09, 10.58, 7.36], [7.4, 4.13, 3.33], [9.51, 8.83, 3.71], [1.04, 4.29, 7.75], [11.44, 11.94, 1.83], [12.16, 2.09, 11.56], [9.01, 12.58, 10.47], [10.89, 5.54, 5.14], [5.33, 0.66, 8.44], [2.36, 12.33, 0.19], [9.07, 2.88, 7.39], [8.6, 7.29, 8.06], [10.38, 7.62, 12.19], [0.07, 1.87, 8.54], [4.24, 3.06, 5.55], [6.4, 9.09, 11.14]], "Zr": [[11.57, 8.89, 1.42], [11.51, 10.69, 4.62], [0.63, 12.59, 7.25], [10.22, 8.11, 6.44], [8.61, 6.55, 3.8], [3.32, 5.16, 6.88], [7.09, 8.16, 6.15], [5.4, 2.55, 3.41], [9.05, 10.72, 2.04], [0.66, 5.95, 5.84], [5.87, 9.59, 8.7], [5.73, 3.19, 7.62], [2.13, 11.49, 5.14], [1.29, 9.86, 9.76], [1.22, 6.89, 8.89], [1.81, 2.59, 5.73], [8.16, 2.23, 11.71], [8.31, 4.87, 0.85], [11.17, 8.6, 9.64], [2.91, 2.13, 8.5], [7.93, 1.01, 8.59], [8.26, 7.88, 0.91], [7.8, 1.75, 1.88], [4.52, 0.63, 5.94], [10.52, 2.4, 9.57], [8.8, 10.31, 8.39], [3.49, 11.56, 8.3], [8.05, 4.38, 9.52], [3.76, 4.84, 9.76], [8.41, 10.88, 5.32], [3.16, 5.67, 12.52], [10.33, 0.31, 6.6], [0.46, 9.23, 6.95], [11.8, 7.61, 4.05], [2.78, 1.29, 2.94], [10.55, 5.06, 11.43], [9.84, 0.46, 3.48], [0.66, 3.96, 10.12], [10.97, 5.88, 1.81], [11.57, 3.21, 6.54], [0.55, 1.1, 0.94], [5.85, 5.94, 2.2], [0.18, 3.83, 3.39], [6.61, 9.05, 3.31], [6.38, 10.43, 0.59], [3.15, 4.77, 3.63], [10.34, 0.33, 12.52], [0.92, 11.11, 2.36], [6.01, 6.43, 8.32], [4.51, 8.14, 1.03], [8.65, 5.1, 6.47], [3.81, 10.82, 11.54], [5.08, 0.59, 0.49], [5.98, 5.08, 5.21], [11.31, 11.89, 9.52], [1.45, 6.73, 2.03], [10.66, 2.84, 1.26], [6.39, 12.2, 3.3], [3.43, 8.34, 7.4], [6.53, 11.92, 10.59], [5.43, 3.56, 0.57], [4.4, 7.47, 4.45], [0.25, 6.97, 11.76], [1.88, 8.78, 4.21], [12.61, 0.91, 4.15], [6.08, 5.97, 11.57], [1.25, 0.38, 10.44], [9.17, 10.18, 11.63], [2.83, 2.4, 11.93], [12.4, 10.82, 12.09], [8.34, 7.51, 10.39], [5.01, 10.34, 5.55], [1.94, 9.05, 0.22], [9.75, 3.5, 4.06], [7.56, 1.63, 5.55], [5.47, 2.36, 10.44], [3.92, 7.97, 10.49], [3.83, 10.81, 2.46], [10.96, 5.63, 8.43], [0.57, 4.19, 0.47]]}}, "density": {"method": "The volume that VASP's r²SCAN gave after the learned potential's quench.", "known_error": "Against 31 measured amorphous metals it was 3% high on average, and its root-mean-square error in a change was 9%.", "g_per_cm3": 6.88}}